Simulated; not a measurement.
{"what": "One Xe atom of 4 eV hits bare Pt(111), at 45° from the normal, as an ion from a plasma would", "aimed_at": "point 9 of an evenly scattered sequence, travelling at 341° from the x axis", "series": "Other records change one of the energy, the projectile, the angle, the aim and the surface.", "method": "Born–Oppenheimer dynamics on r²SCAN forces from plane-wave PAW DFT in VASP, at a cutoff of 400 eV, with the PAW files Pt and Xe_GW, the Γ point, Gaussian smearing of 0.2 eV and no dipole correction. Our script moved the atoms by velocity Verlet, with a varying time step. The slab was relaxed in r²SCAN, to forces of 0.02 eV/Å, and starts at rest, with no thermal or zero-point motion. The Xe arrives as a neutral atom with 4 eV far from the surface, and stands for an ion that has been neutralised on its way in. The atoms at the slab's back are on weak springs, with friction and a mass of at least 16 daltons, so that they take up the shock as a deep solid would. Atoms over 5.5 Å to the side of the first contact have a weaker friction, which takes up what would have spread sideways, unless the projectile has touched them or they're off their sites. Spin-polarised states are tried as atoms come loose, but only for H and for those with two or more unpaired electrons when free, and not always for fast ones, which can be taken out from 1 Å beyond a bond's length. If a trial's state is lower, and the atom or group that gains the moment is loose, that gets the difference back as motion, having been pulled back by too high a state. Otherwise the difference is lost. Whatever comes clear of the slab is taken out of the cell, and its energy is corrected for the rest of its way by calculating it and the slab apart. The run ends 60 fs after the last atom had 1 eV or was on its way out, or at a limit of time or steps. It goes on for up to 510 fs after the hardest collision while a halogen, or a projectile heavier than He, is driven in and most of the energy is potential, since it may then rebound. If a bond has changed, an atom other than H is over 2 Å from its place, or the slab has gained or lost an atom, it's then relaxed with its back held, which is a sudden quench.", "surface": "The slab was cut from the bulk crystal, with 5 atomic layers. The lowest 2 are held at the bulk's places. For this impact it was repeated sideways, to 2.33 times the area. The cell is Pt₁₄₀, over 187 Å², and 9.0 Å thick. Here only 28 atoms count as its back, and the rest are free.", "known_errors": "This is one trajectory, and no yield or mean. The first collision changes smoothly with the aim and the energy, but what leaves and what damage stays can change wholly with a shift of a few tenths of an Å, as a real surface's vibrations would bring. The surface is undamaged, where one under a plasma is soon disordered. The electrons stay in their ground state, so an ion's neutralisation energy and any heating of the electrons are left out. The usual cells' sizes and frictions were tested with the learned potential NEP89 and a ZBL repulsion, on 780 impacts of Ar at 25 to 75 eV on 13 surfaces, against cells of about 800 to 1,500 atoms, which for the amorphous ones were wider but no deeper. The projectile's fate was the same in 97%, and the energy that it kept differed by a mean 0.4% of the impact's. Where either cell lost an atom off its top, both lost as many in about 70%. The counts of broken bonds differed by 28% of their mean. In r²SCAN this method passed our check against measured scattering and trapping of noble gases on Pt and W, which doesn't test damage or sputtering. For Xe of 4 to 14 eV on Pt(111), the 89 of 96 trajectories that left at the measured angles lost a mean 47% of their energy, against 53% measured at 800 K (Rettner, Barker and Bethune, Phys. Rev. Lett. 67, 2183 (1991), read off a later replot). Their mean error was 11% of the loss, and 34% of its larger changes, of which 94% had the right sign. That met the mark that we had set beforehand. Of He atoms of 8, 15 and 25 eV on W(100), in a narrower cell of 64 atoms with the c(2×2) reconstruction, 0 of 32, 4 of 32, 9 of 32 weren't reflected, which a thin slab and a short run overstate, against 1%, 6%, 20% measured (van Gorkum and Kornelsen, Radiat. Eff. 52, 25 (1980)). That met the mark that we had set beforehand.", "depths": "Depths count down from the host's top, which is the highest atom of its own elements in the slab at rest, outside any loose molecule, and are negative above that. Bonds are judged by distance.", "first_atoms_near_the_line_of_flight_in_r²SCAN": [{"atom": "Pt", "depth_Å": 0.0, "off_the_line_by_Å": 1.84, "bonded_to": "9 Pt", "its_shortest_bond_Å": 2.77, "Bader_charge_e": -0.05}, {"atom": "Pt", "depth_Å": 0.0, "off_the_line_by_Å": 1.91, "bonded_to": "9 Pt", "its_shortest_bond_Å": 2.77, "Bader_charge_e": -0.05}, {"atom": "Pt", "depth_Å": 0.0, "off_the_line_by_Å": 0.55, "bonded_to": "9 Pt", "its_shortest_bond_Å": 2.77, "Bader_charge_e": -0.05}, {"atom": "Pt", "depth_Å": 2.33, "off_the_line_by_Å": 1.9, "bonded_to": "12 Pt", "its_shortest_bond_Å": 2.77, "Bader_charge_e": 0.04}], "outcome_in_r²SCAN": "The Xe is reflected, and keeps 2.51 eV (62.7% of its energy). Nothing else leaves within 527 fs. No bond is left broken or new.", "the_trajectory_in_r²SCAN": {"fs": 527, "steps": 93, "the_projectile's_greatest_depth_Å": -2.02, "its_closest_approaches_Å": {"Pt": 2.38}, "what_came_clear": [{"what": "Xe", "through": "the top", "clear_after_fs": 467, "kinetic_energy_far_away_eV": 2.51, "degrees_from_the_normal": 61, "turned_by_degrees": 75, "cost_of_the_rest_of_its_way_when_taken_out_eV": 0.03}], "greatest_kinetic_energy_of_one_of_the_slab's_atoms_eV": {"Pt": {"in_the_trajectory": 0.37, "from_a_head-on_collision_of_two_free_atoms": 3.85}}, "where_the_energy_is_at_the_end_eV": {"the_motion_of_all_that_left": 2.51, "the_motion_of_all_that_stayed": 0.53, "potential_energy": 0.51, "taken_up_by_friction": 0.46, "lost_by_the_total's_error": 0.0}, "some_steps": {"columns": ["fs", "the projectile's depth, Å", "its kinetic energy, eV", "its nearest atom, Å", "the slab's kinetic energy, eV", "the potential energy, eV"], "rows": [[1.3, -4.32, 4.06, "Pt 4.47", 0.0, -0.06], [27.2, -3.86, 4.09, "Pt 4.03", 0.0, -0.1], [53.7, -3.4, 4.11, "Pt 3.64", 0.0, -0.11], [80.2, -2.93, 4.01, "Pt 3.18", 0.0, -0.01], [107.4, -2.49, 3.61, "Pt 2.69", 0.01, 0.37], [136.7, -2.12, 2.52, "Pt 2.38", 0.16, 1.32], [142.7, -2.08, 2.34, "Pt 2.38", 0.25, 1.42], [172.7, -2.03, 2.23, "Pt 2.65", 0.61, 1.16], [244.7, -2.5, 2.58, "Pt 2.84", 0.46, 0.92], [316.7, -3.23, 2.63, "Pt 3.53", 0.53, 0.75], [388.7, -3.97, 2.59, "Pt 4.10", 0.83, 0.39], [460.7, -4.68, 2.55, "Pt 4.75", 0.45, 0.65], [502.7, null, null, null, 0.48, 0.59]]}}, "the_hardest_collision": {"about": "The step with the greatest force on the projectile, before anything had left. Its potential energy counts from the slab at rest and the projectile far away, and is a single point in each method on r²SCAN's structures. ", "fs": 142.7, "depth_Å": -2.08, "nearest_atom": "Pt", "distance_Å": 2.38, "r²SCAN_force_eV_per_Å": 5.0, "the_projectile's_kinetic_energy_eV": 2.34, "potential_energy_eV": {"r²SCAN": 1.42, "r²SCAN+rVV10": 1.1, "PBEsol": 0.96, "RPBE": 2.14}, "the_methods'_spread": "1.18 eV, which is 30% of the impact's energy"}, "starting_structure": {"about": "36 atoms at and beneath the first contact, relaxed in r²SCAN. All places are in Cartesian Å, with x and y from the aim, and z from the host's top. The line of flight crosses x = y = 0 at z = 2.00.", "cell": [[14.422, 2.776, 0.0], [-9.615, 11.102, 0.0], [0.0, 0.0, 23.0]], "atoms": ["Pt -2.31 -0.41 0.00", "Pt 0.09 -1.80 0.00", "Pt -2.31 2.37 0.00", "Pt -4.71 0.98 0.00", "Pt 2.50 2.37 0.00", "Pt 2.50 -3.19 0.00", "Pt 0.09 -4.57 0.00", "Pt -4.71 3.75 0.00", "Pt 4.90 0.98 0.00", "Pt 0.09 0.98 0.00", "Pt 2.50 -0.41 0.00", "Pt 0.10 3.75 0.00", "Pt -2.31 -3.19 0.00", "Pt -4.71 -1.80 0.00", "Pt -2.31 5.14 0.00", "Pt -0.70 -0.41 -2.33", "Pt -0.71 2.37 -2.33", "Pt -3.11 0.98 -2.33", "Pt 1.70 0.98 -2.33", "Pt -3.11 -1.79 -2.33", "Pt 1.70 -1.80 -2.33", "Pt -0.71 -3.18 -2.33", "Pt -3.11 3.76 -2.33", "Pt 1.70 3.76 -2.33", "Pt -5.51 -0.41 -2.33", "Pt -0.70 5.14 -2.33", "Pt -5.51 2.37 -2.33", "Pt 4.10 -0.41 -2.33", "Pt -3.11 -4.57 -2.33", "Pt -1.51 0.98 -4.62", "Pt 0.90 -0.41 -4.62", "Pt -1.51 -1.79 -4.62", "Pt 0.90 2.37 -4.62", "Pt -3.91 -0.40 -4.62", "Pt -1.51 3.76 -4.62", "Pt -3.91 2.37 -4.62"]}, "run_times": ["r²SCAN relaxation in VASP (140 atoms): 4,048 s on 32 vCPUs (AMD EPYC).", "single points of a free atom or molecule in VASP, in several spin states (r²SCAN) (1 atoms): 139 s on 16 vCPUs (AMD EPYC).", "a leg of a r²SCAN trajectory in VASP, 2 runs (141 atoms): 5,484 to 12,116 s each on 32 vCPUs (Intel Xeon).", "single points in VASP (r²SCAN, r²SCAN+rVV10, PBEsol, RPBE), 2 runs (140 to 141 atoms): 1,139 to 1,272 s each on 32 vCPUs (AMD EPYC, Intel Xeon).", "single points of a free atom or molecule in VASP, in several spin states (r²SCAN, r²SCAN+rVV10, PBEsol, RPBE) (1 atoms): 111 s on 16 vCPUs (AMD EPYC).", "r²SCAN single point in VASP, with Bader's charges by critic2 (140 atoms): 1,088 s on 32 vCPUs (Intel Xeon)."]}